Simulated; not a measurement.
{"formula": "Co2TiSn", "space_group": "Fm-3m", "property": "relaxed structure and ground state", "method": {"name": "r²SCAN", "program": "ABINIT 10.8.3", "in_general": "The crystal is relaxed with density functional theory in ABINIT, a plane-wave PAW code, using r²SCAN, a meta-GGA functional, with spin. DFT starts from a learned potential's guess (PET-MAD or PET-OMat) where that lies near the starting structure, and from the starting structure too where the guess goes far. A few collinear magnetic orders are tried wherever a moment survives, and the relaxation keeps the starting symmetry unless such an order lowers it. All this is at 0 K, for perfectly ordered crystals, without zero-point energy, spin–orbit coupling, a Hubbard U or long-range dispersion forces. ABINIT's PAW files are the JTH set, which was made with PBE.", "caveats": ["Grey tin, the reference for Sn, really lies about 0.02 eV per atom below white tin, the metal (Mehl et al., arXiv:2010.07168), and r²SCAN makes that 0.13. So a metal's formation energy can be about 0.1 eV too high for each Sn atom, as our fit to measured intermetallics also finds, with a wide scatter. That changes its energy above competing phases only as far as elemental Sn is one of those competing phases.", "r²SCAN puts the magnetic metals Cr, Fe and Co too low in energy beside many of their compounds, so one that has been made can seem unstable, most of all where that element is among its competing phases. In our tests, the formation energies of CoSb, Co₂P, Zr₂Co, HfCo₂, FeGe, FeSi and Cr₃Si lay about 0.1 to 0.2 eV per atom above measured ones, but those of Pt's alloys with Cr or Fe (CrPt₃, FePt, FePt₃ and Fe₃Pt) lay about as far below."]}, "notes": ["r²SCAN puts the magnetic metals Cr, Fe and Co too low in energy beside many of their compounds, so one that has been made can seem unstable, most of all where that element is among its competing phases. In our tests, the formation energies of CoSb, Co₂P, Zr₂Co, HfCo₂, FeGe, FeSi and Cr₃Si lay about 0.1 to 0.2 eV per atom above measured ones, but those of Pt's alloys with Cr or Fe (CrPt₃, FePt, FePt₃ and Fe₃Pt) lay about as far below. Grey tin, the reference for Sn, really lies about 0.02 eV per atom below white tin, the metal (Mehl et al., arXiv:2010.07168), and r²SCAN makes that 0.13. So a metal's formation energy can be about 0.1 eV too high for each Sn atom, as our fit to measured intermetallics also finds, with a wide scatter. That changes its energy above competing phases only as far as elemental Sn is one of those competing phases."], "values": {"volume_Å3_per_atom": 13.94, "density_g_per_cm3": 8.47, "formation_energy_eV_per_atom": -0.375, "band_gap_eV": 0.0, "magnetic_order": "ferromagnetic", "net_spin_moment_μB_per_formula_unit": 2.0, "largest_atomic_spin_moment_μB": 1.26}, "structure": {"cell": {"a": 6.064}, "sites": [["Co", "8c", 0.25, 0.25, 0.25], ["Ti", "4a", 0, 0, 0], ["Sn", "4b", 0.5, 0.5, 0.5]], "relaxed_in": "r²SCAN", "starting_structure": "a measured one from the Crystallography Open Database", "before_relaxation": {"space_group": "Fm-3m", "cell": {"a": 6.076}, "sites": [["Co", "8c", 0.25, 0.25, 0.25], ["Ti", "4a", 0, 0, 0], ["Sn", "4b", 0.5, 0.5, 0.5]]}}, "measured": ["Measured at an unlisted temperature: a = 6.076 Å (Journal of Magnetism and Magnetic Materials 30, 374, 1983; COD 1525529). The relaxed volume is 0.6% smaller."], "notes_on_the_results": {"notes": ["Relaxed Co₂TiSn: space group Fm-3m, 4 atoms in the primitive cell, 13.94 Å³ per atom, 8.47 g/cm³", "Neighbours: Co has 4 Sn at 2.63 Å, 4 Ti at 2.63 Å and 6 Co at 3.03 Å. Ti has 8 Co at 2.63 Å and 6 Sn at 3.03 Å. Sn has 8 Co at 2.63 Å and 6 Ti at 3.03 Å.", "Formation energy: −0.375 eV per atom, from ferromagnetic fcc Co (space group Fm-3m, lower in r²SCAN than its usual form), ω-Ti (space group P6/mmm, lower in r²SCAN than its usual form) and grey Sn (space group Fd-3m).", "Magnetism: ferromagnetic, with a net moment of 2.00 μB per formula unit (μ₀M = 0.418 T). The moments within atomic spheres, whose radii are about 0.4 of each atom's shortest bond and so grow with it, are Co 1.26, Ti −0.24 μB.", "This is the lowest state found from eight collinear starts. On the structure relaxed from parallel spins, rougher runs with fewer k-points give the states these energies in meV per Co, by the share of Co–Co pairs that are opposed: parallel, 0; 1/6 at 3.03 Å, +62; half at 3.03 Å, +140; parallel (1.4 μB on only half of the Co), +171. With each relaxed and with the full k-points, the best other state lies 55 meV per Co higher. The best other state turns over less often than the simplest orders do, as with two layers up and two down, or unevenly, as with one spin in four. The lowest of those simplest orders lies at +198 meV per Co with the full k-points. The list leaves out further states, from +165 up.", "Band gap (r²SCAN): none, so it is a metal. Its electrons could fill whole bands, but these overlap the next by at least 0.97 eV. The density of states at the Fermi level, averaged over about 0.1 eV, is 0.21 per eV per atom. Its spin polarisation is 100%, in favour of the majority spin. It is a half-metal: the minority spin has a gap of 1.11 eV, with the Fermi level 0.27 eV above the gap's lower edge."]}, "run_times": {"this_calculation": ["ABINIT, r²SCAN single point, 22 runs: from 53 s (4 atoms, 432 k-points, light settings) to 3.2 h (16 atoms, 128 k-points, spin-polarised, light settings) on 16 vCPUs, summing to 11 h.", "The learned potential PET-OMat, finite-difference Hessian to precondition DFT's relaxation, 11 runs: from 7 s (16 atoms) to 12 s (4 atoms) on 4 vCPUs, summing to 1.8 min.", "ABINIT, r²SCAN relaxation, 11 runs: from 2.8 min (4 atoms, 2,000 k-points, 2 steps) to 79 min (16 atoms, 196 k-points, spin-polarised, 3 steps) on 16 vCPUs, summing to 4.8 h.", "ABINIT, r²SCAN single point with band energies (4 atoms, 2,000 k-points, bands at 77 k-points, spin-polarised): 7.0 min on 16 vCPUs (AMD EPYC).", "Together these used 256 vCPU-hours."]}}